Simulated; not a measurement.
{"formula": "Sn3Sb", "space_group": "P4/mmm", "property": "optical response and colour of a metal", "method": {"name": "r²SCAN+rVV10", "program": "dft", "known_error": "In our tests on 21 metals, its reflectance near 633 nm missed the measured one by 4 percentage points in the median, but by 19 to 28 in copper, TiN and AuAl₂, and in an earlier test by 38 in VN."}, "notes": ["The spectrum is that of independent particles, without local fields or spin–orbit coupling. The free electrons' damping isn't calculated, but taken as 0.1 eV. The transitions between bands are smeared by 0.1 eV, and their lifetimes, which would smooth peaks and dips, are left out.", "A reflectance is a flat surface's at normal incidence, and the colour is that of its mirror reflection in daylight. They and ε are means over polarisations. The film is free-standing and has that mean ε, and the sunlight is AM1.5G. The sphere is far smaller than the wavelength, and a value for a range is a mean over photon energy.", "The lowest plasmon is taken as the first energy at which ε₁ rises through zero with an ε₂ under 2, or under 5 if that zero is sharp. The strongest peak of energy loss can lie far higher. Over 8 eV ε₁ often grazes zero, so the plasmon can be many eV wide, and another zero could have counted. Its energy hasn't been tested against measurement."], "structure": {"cell": {"a": 4.314, "c": 6.085}, "sites": [["Sn", "1a", 0, 0, 0], ["Sn", "1b", 0, 0, 0.5], ["Sn", "1c", 0.5, 0.5, 0], ["Sb", "1d", 0.5, 0.5, 0.5]], "relaxed_in": "r²SCAN+rVV10", "starting_structure": "a calculated one from the Alexandria database"}, "values": {"unscreened_plasma_energy_of_free_electrons_eV": 8.77, "least_unscreened_plasma_energy_over_polarisations_eV": 8.42, "polarisation_of_plasmon_and_onset": "none, as they are those of the mean ε", "lowest_plasmon_eV": 14.26, "interband_onset_eV": null, "reflectance_percent": {"450 nm": 88, "550 nm": 89, "633 nm": 89, "650 nm": 89}, "permittivity_at_633_nm": {"ε1": -37, "ε2": 14}, "interband_ε2": {"0.5 eV": 135, "0.75 eV": 69, "1 eV": 77, "1.25 eV": 44, "1.5 eV": 29, "2 eV": 13, "3 eV": 3.9, "5 eV": 3.7}, "plasmonic_quality_−ε1/ε2_at_633_nm": 2.6, "colour_CIELAB": {"L*": 96, "a*": 0, "b*": 0, "C*": 0}, "sunlight_absorbed_by_an_opaque_piece_percent": 11, "daylight_through_a_10_nm_film_percent": 17, "width_of_hyperbolic_range_eV": 0.0, "absorption_of_a_small_sphere_in_water_um2_per_um3": {"400 to 700 nm": 4.7, "700 to 1350 nm": 1.0}, "mean_interband_ε2_from_800_to_2500_nm": 64}, "ground_state": {"method": "r²SCAN+rVV10", "program": "dft", "energy_above_hull_meV_per_atom": 60, "magnetic_order": "none"}, "notes_on_the_results": {"notes": ["The free electrons' plasma energy is 8.77 eV (8.9 across c and 8.4 along c). With the transitions between bands, the lowest plasmon lies at 14.26 eV, where the mean ε₁ rises through zero and ε₂, with the free electrons' part, is 0.20.", "Up to 8 eV, the mean ε₂ of the transitions between bands has a local peak of 7.1 at 5.6 eV. It is already over 1 at 0.3 eV, the lowest energy that is looked at, so no onset is given. A clear window, in which it stays under 1 just above the plasmon, is looked for only where the plasmon lies under 5 eV.", "Between 0.5 and 5 eV, a small sphere of it in water absorbs with its most prominent peak at 4.48 eV, where its cross-section for each volume is 382 μm² per μm³ and ε is −3.5 + 1.1i. The sphere's plasmon needs ε₁ near −3.5 and a small ε₂."]}, "run_times": {"this_property": ["r²SCAN+rVV10 single point with independent-particle optics (4 atoms, 490 k-points, 245-point k-mesh for the optics, 62 bands, k·p interpolation between the k-points): 40 s on 4 vCPUs (AMD EPYC)."]}}